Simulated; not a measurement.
{"series": "Loss of an alkene from NEtMe in MMe2(NEtMe), in the gas", "what_changes": "the central atom, M", "about": "These values are gathered from the members' own records, and the series may have further members that aren't given here. A pair of members is compared in the methods that have both. The methods disagree on it if two put it in opposite orders, each by more than any stated margin, and it's otherwise too close to tell if one is within that margin. Signs are counted likewise. A percentage is null where the mean size is within the margin. Agreement between methods doesn't show that they're right.", "quantities": [{"quantity": "the reaction's enthalpy at 298 K, in kJ/mol", "methods_and_checks": ["Single points, in Gaussian bases, on PBE0-D3(BJ) structures, with shared vibrational and spin–orbit terms. CCSD(T) is in a triple-zeta basis, with MP2's correction to quadruple zeta. A member may never have been made. The check that follows covers only the members that are marked as within it. On 16 measured enthalpies of reductive elimination (of H2, CH4, SiH4 or a halogen, mostly from groups 13 and 14), ωB97M-V is off by a mean of 11 kJ/mol (3.7%), and passes the marks that were set beforehand."], "members": [{"member": "BMe2(NEtMe)", "ωB97M-V": 73.4, "PBE0-D3(BJ)": 85.6, "r²SCAN-D4": 77.0, "ωB97M(2)": 76.3, "CCSD(T)": 71.8}, {"member": "AlMe2(NEtMe)", "ωB97M-V": 75.3, "PBE0-D3(BJ)": 89.1, "r²SCAN-D4": 80.4, "ωB97M(2)": 77.6, "CCSD(T)": 72.3}, {"member": "GaMe2(NEtMe)", "ωB97M-V": 77.5, "PBE0-D3(BJ)": 91.0, "r²SCAN-D4": 83.0, "ωB97M(2)": 80.4, "CCSD(T)": 75.7}, {"member": "InMe2(NEtMe)", "ωB97M-V": 78.1, "PBE0-D3(BJ)": 92.1, "r²SCAN-D4": 84.4, "ωB97M(2)": 81.5, "CCSD(T)": 76.9}], "agreement": {"margin": 4.0, "all methods": {"on_each_member's_sign": {"agree": 4, "disagree": 0}, "on_each_pair's_order": {"agree": 1, "disagree": 0, "too_close_to_tell": 5}}, "PBE0-D3(BJ) against ωB97M-V": {"on_each_member's_sign": {"agree": 4, "disagree": 0}, "on_each_pair's_order": {"agree": 2, "disagree": 0, "too_close_to_tell": 4}, "mean_difference": 13.4, "mean_absolute_difference_as_percent_of_the_mean_size": 17.6, "mean_absolute_difference_in_changes_between_members_as_percent_of_their_mean_size": null}, "r²SCAN-D4 against ωB97M-V": {"on_each_member's_sign": {"agree": 4, "disagree": 0}, "on_each_pair's_order": {"agree": 2, "disagree": 0, "too_close_to_tell": 4}, "mean_difference": 5.13, "mean_absolute_difference_as_percent_of_the_mean_size": 6.7, "mean_absolute_difference_in_changes_between_members_as_percent_of_their_mean_size": null}, "ωB97M(2) against ωB97M-V": {"on_each_member's_sign": {"agree": 4, "disagree": 0}, "on_each_pair's_order": {"agree": 2, "disagree": 0, "too_close_to_tell": 4}, "mean_difference": 2.88, "mean_absolute_difference_as_percent_of_the_mean_size": 3.8, "mean_absolute_difference_in_changes_between_members_as_percent_of_their_mean_size": null}, "CCSD(T) against ωB97M-V": {"on_each_member's_sign": {"agree": 4, "disagree": 0}, "on_each_pair's_order": {"agree": 1, "disagree": 0, "too_close_to_tell": 5}, "mean_difference": -1.9, "mean_absolute_difference_as_percent_of_the_mean_size": 2.5, "mean_absolute_difference_in_changes_between_members_as_percent_of_their_mean_size": null}}}, {"quantity": "the saddle point's enthalpy over the separate reactants at 298 K, in kJ/mol", "methods_and_checks": ["Single points, in Gaussian bases, on PBE0-D3(BJ) structures, with shared vibrational and spin–orbit terms. CCSD(T) is in a triple-zeta basis, with MP2's correction to quadruple zeta. A member may never have been made. The check that follows covers only the members that are marked as within it. A check on 9 measured activation energies (of β-hydride elimination from alkyls of B, Al and Ga, and of the decay of SiH4, Si2H6 and GeH4) missed its marks, as only 5 gave a saddle in PBE0. With ωB97M-V added for such saddles, 9 of the same cases give one, and ωB97M-V is off by a mean of 10 kJ/mol (6.3%), and most on Si2H6, whose saddle lies under its products. Its changes between like molecules are 83% off, and too few are clear for a verdict."], "members": [{"member": "BMe2(NEtMe)", "ωB97M-V": 338.4, "PBE0-D3(BJ)": 336.7, "r²SCAN-D4": 328.7, "ωB97M(2)": 343.5, "CCSD(T)": 343.6}, {"member": "AlMe2(NEtMe)", "note": "PBE0-D3(BJ) gave no saddle here that could be followed down to both sides, so for this barrier the structures and vibrations of the saddle and the reactants are ωB97M-V's.", "ωB97M-V": 293.9, "PBE0-D3(BJ)": 288.0, "r²SCAN-D4": 285.1, "ωB97M(2)": 297.1, "CCSD(T)": 296.2}, {"member": "GaMe2(NEtMe)", "ωB97M-V": 283.2, "PBE0-D3(BJ)": 276.2, "r²SCAN-D4": 272.6, "ωB97M(2)": 286.9, "CCSD(T)": 285.1}, {"member": "InMe2(NEtMe)", "ωB97M-V": 262.7, "PBE0-D3(BJ)": 252.6, "r²SCAN-D4": 247.3, "ωB97M(2)": 265.4, "CCSD(T)": 261.8}], "agreement": {"margin": 4.0, "all methods": {"on_each_member's_sign": {"agree": 4, "disagree": 0}, "on_each_pair's_order": {"agree": 6, "disagree": 0}}, "PBE0-D3(BJ) against ωB97M-V": {"on_each_member's_sign": {"agree": 4, "disagree": 0}, "on_each_pair's_order": {"agree": 6, "disagree": 0}, "mean_difference": -6.17, "mean_absolute_difference_as_percent_of_the_mean_size": 2.1, "mean_absolute_difference_in_changes_between_members_as_percent_of_their_mean_size": 11.1}, "r²SCAN-D4 against ωB97M-V": {"on_each_member's_sign": {"agree": 4, "disagree": 0}, "on_each_pair's_order": {"agree": 6, "disagree": 0}, "mean_difference": -11.1, "mean_absolute_difference_as_percent_of_the_mean_size": 3.8, "mean_absolute_difference_in_changes_between_members_as_percent_of_their_mean_size": 8.7}, "ωB97M(2) against ωB97M-V": {"on_each_member's_sign": {"agree": 4, "disagree": 0}, "on_each_pair's_order": {"agree": 6, "disagree": 0}, "mean_difference": 3.68, "mean_absolute_difference_as_percent_of_the_mean_size": 1.2, "mean_absolute_difference_in_changes_between_members_as_percent_of_their_mean_size": 3.2}, "CCSD(T) against ωB97M-V": {"on_each_member's_sign": {"agree": 4, "disagree": 0}, "on_each_pair's_order": {"agree": 6, "disagree": 0}, "mean_difference": 2.13, "mean_absolute_difference_as_percent_of_the_mean_size": 0.9, "mean_absolute_difference_in_changes_between_members_as_percent_of_their_mean_size": 7.9}}}]}